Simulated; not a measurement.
{"formula": "Zn3TeSe2", "space_group": "Cc", "property": "point defect", "of": {"defect": "Se vacancy", "site": ["Se", "4a", 0.3912, 0.4172, 0.1319]}, "method": {"name": "DD-RSH-CAM supercell at one k-point, with the atoms held where r²SCAN+rVV10 left them after a search in PBEsol, and corrected for its size", "program": "VASP 6.6.1, with our DFT code for the band gap and the permittivities, and pydefect 0.10.1 for the correction", "known_error": "Seven anion vacancies' levels were 0.2 eV from measured ones on average."}, "notes": ["The remaining notes are on the crystal's structure and ground state.", "The gap in r²SCAN+rVV10 is typically 20 to 30% too narrow, by our tests.", "With spin–orbit coupling a gap in r²SCAN+rVV10 is usually too narrow, so it needn't be nearer the real one than the gap without."], "caution": "Some of these results are doubtful; see the notes after them.", "values": {"host_band_gap_eV": 2.81, "stable_charges": [2, 0], "further_charges_may_be_stable": true, "transition_levels": [{"charges": "+2/0", "above_valence_band_eV": 1.25, "below_conduction_band_eV": 1.56}]}, "structure": {"cell": {"a": 7.088, "b": 12.278, "c": 7.086, "beta": 109.43}, "sites": [["Zn", "4a", 0, 0.0824, 0], ["Zn", "4a", 0.0215, 0.2409, 0.5016], ["Zn", "4a", 0.0264, 0.4066, 0.0202], ["Te", "4a", 0.3911, 0.0853, 0.1315], ["Se", "4a", 0.39, 0.2541, 0.6326], ["Se", "4a", 0.3912, 0.4172, 0.1319]], "relaxed_in": "r²SCAN+rVV10", "starting_structure": "a calculated one from the Alexandria database"}, "ground_state": {"method": "r²SCAN+rVV10", "program": "our DFT code", "energy_above_hull_meV_per_atom": 14, "magnetic_order": "none"}, "notes_on_the_results": {"notes": ["Charges from +2 to 0 were calculated, in a supercell of 48 atoms whose images lie 10.8 Å apart. There, at one mean-value k-point, away from Γ, VASP relaxed eight defect structures with PBEsol, and then, with r²SCAN+rVV10, the best at each charge that the defect held. A relaxation stops, often at its first step in the second functional, once it is predicted to gain under 4 meV more in the first or 8 meV in the second, and that gain is counted. One that runs out of steps may have up to 50 meV left. The size correction (after Kumagai and Oba) uses a static permittivity of 9.8. Of two sites it is on the one that is lowest at a charge of +2, by 0.00 eV in PBEsol. Its other charges were started only there, and on another site its levels may differ.", "VASP then ran DD-RSH-CAM on three of the defect's structures and on the perfect cell, with the atoms held. Those are the states that were stable in r²SCAN or might become so, and the hybrid hasn't tested any other charge. The valence-band top is the perfect cell's highest level, moved by r²SCAN's step from its k-point to the true top, and the gap of 2.8 eV is DD-RSH-CAM's by our DFT code. These values leave out spin–orbit coupling, which narrows the ground state's gap by 0.16 eV. DD-RSH-CAM's share of exact exchange falls from 100% at short range to 14% at long range, which is the inverse of the crystal's electronic permittivity, and is half way between at 0.4 Å.", "As the Fermi level rises through the gap, the defect's charge seems to go from +2 to 0. (+2/0) lies 1.25 eV above the valence-band top and 1.56 eV below the conduction-band bottom. It takes more than one electron at once (negative U), and there the charge +1 lies 0.36 eV higher. No negative state was found to be stable in the gap.", "Counting from the valence-band top, the study from r²SCAN+rVV10's energies, in HSE06's gap of 2.3 eV, has (+2/0) at 0.93 eV. That puts (+2/0) 1.34 eV below HSE06's conduction-band bottom.", "At a charge of +2, its 4 nearest Zn (at first 2.46 Å away) move about 0.6 Å outwards. At a charge of 0, its 4 nearest Zn (at first 2.46 Å away) move by up to 0.5 Å outwards and 0.7 Å inwards.", "No run was made at a negative charge, since the search stops where PBEsol shows no level of the defect's own for more electrons, so such a state isn't ruled out.", "The study in r²SCAN has these doubts, which the hybrid hasn't tested. A separate search, for the crystal's doping limits, found this defect lower, with a formation energy at the valence-band top of 4.14 eV at a charge of −1, 5.75 eV at −2 and 8.72 eV at −3, though perhaps on another site. So a stable charge or a level may be missing or wrong here."]}, "run_times": {"this_property": ["Our DFT code, r²SCAN DFPT permittivity and Born charges with their ground state (12 atoms, 60 k-points, 6×6×6 k-mesh for the density and further k-points of its own for the field's response): 2.1 min on 16 vCPUs (AMD EPYC).", "Our DFT code, RPA@r²SCAN dielectric matrix at one q-point with its ground state (12 atoms, 3 k-points, 1,213 empty bands, 150 eV screening cutoff): 32 s on 16 vCPUs (AMD EPYC).", "Our DFT code, DD-RSH-CAM single point (12 atoms, 36 k-points): 2.2 min on 16 vCPUs (AMD EPYC).", "Our DFT code, r²SCAN single point (12 atoms, 36 k-points): 19 s on 4 vCPUs (Intel Xeon Platinum 8259CL).", "Our DFT code, r²SCAN single point (12 atoms, 135 k-points): 13 s on 16 vCPUs (Intel Xeon).", "Our DFT code, r²SCAN single point with band energies (12 atoms, 36 k-points, bands at 64 k-points): 9 s on 16 vCPUs (AMD EPYC).", "Our DFT code, r²SCAN single point with band energies, 2 runs (12 atoms): 10 s (36 k-points, bands at 5 k-points) and 36 s (4×4×4 k-mesh, bands at 4 k-points) on 4 vCPUs.", "Our DFT code, HSE06 single point (12 atoms, 36 k-points): 76 s on 16 vCPUs (AMD EPYC).", "Our DFT code, r²SCAN DFPT Γ-point phonons, permittivity and Born charges with their ground state (12 atoms, 60 k-points, 6×6×6 k-mesh for the density and further k-points of its own for the field's response): 10 s on one H100 GPU.", "pydefect, finite-size charge corrections, 9 runs: 2 s each on 4 vCPUs (AMD EPYC), summing to 18 s.", "Its runs, timed or not, include those on the perfect crystal, and the semilocal search for the defect's structures."]}}